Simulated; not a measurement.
{"formula": "ZrSnSe4", "space_group": "Imm2", "property": "second-order optical susceptibility", "method": {"name": "r²SCAN perturbation theory to third order, for the electrons at low frequency with the ions held, on the structure from r²SCAN+rVV10", "program": "The DFT code, with our own scripts for the figures over directions", "known_error": "In our tests on CdTe, ZnGeP₂, GaAs and ZnO, whose gaps in r²SCAN are under 1.5 eV, the largest entries were 1.2, 1.2, 1.35 and 3.2 times those measured with infrared light (ZnO's by Zu et al., arXiv:2304.14532), and a smaller entry was far rougher."}, "notes": ["The response has local fields but no excitons, and keeps r²SCAN's own gap, which is about 0.6 eV on its k-mesh, though a mesh can miss the band edges.", "d is half of χ⁽²⁾, in Voigt's notation with x, y and z along a, b and c. Symmetry, and Kleinman's at low frequency, gives the entries that aren't listed, and all change sign in the inverted crystal.", "A powder's d is Kurtz and Perry's root mean square over orientations, which ignores phase matching. The largest d is a size, without its sign.", "Where a cation has a lone pair, as Pb, Bi and Sn can, r²SCAN can greatly overstate the polar distortion, as it did in PbTiO₃ and Sn₂P₂S₆.", "The values leave out spin–orbit coupling."], "caution": "The crystal's structure or ground state is in some doubt; see the notes after the results.", "structure": {"cell": {"a": 3.801, "b": 5.611, "c": 14.906}, "sites": [["Zr", "2a", 0, 0, 0], ["Sn", "2a", 0, 0, 0.317], ["Se", "2b", 0, 0.5, 0.3698], ["Se", "2b", 0, 0.5, 0.946], ["Se", "4d", 0, 0.2901, 0.6108]], "relaxed_in": "r²SCAN+rVV10", "starting_structure": "a calculated one, made by putting other elements into a structure from the Materials Project or the Crystallography Open Database and relaxing it with the learned potential PET-OMat"}, "values": {"powder_d_pm_per_V": 60.6, "largest_d_with_pump_and_harmonic_polarised_alike_pm_per_V": 102, "light_polarised_for_that_d": "at θ = 56° from z and φ = 90° from x", "d_pm_per_V": {"d32": -90.7, "d31": -20.3, "d33": 16.2}, "refractive_indices_for_light_polarised": {"along a": 3.205, "along b": 3.399, "along c": 2.717}, "miller_ratio_pm_per_V": 0.091}, "ground_state": {"method": "r²SCAN+rVV10", "program": "dft", "energy_above_hull_meV_per_atom": 58, "magnetic_order": "none"}, "notes_on_the_results": {"notes": ["Miller's ratio is the powder's d over the cube of the mean linear susceptibility. The run bounds its own numerical error at 0.02 pm/V in an entry of d.", "The remaining notes are on the crystal's structure and ground state.", "In r²SCAN+rVV10, a gap as narrow as this crystal's is often half the real one, or less."]}, "run_times": {"this_property": ["r²SCAN DFPT Raman tensors and χ⁽²⁾ with their ground state (6 atoms, 72 k-points, 1,125-point k-mesh for the density and further k-points of its own for the field's response): 6.1 min on 16 vCPUs (Intel Xeon)."]}}